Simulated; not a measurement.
{"formula": "TiNb2O7", "space_group": "P1", "property": "band gap", "method": {"name": "HSE06, without phonons or spin–orbit coupling, but for the values that name the coupling", "program": "dft", "known_error": "In our tests on 25 oxides of early transition metals to which it gave 2 to 4 eV, HSE06 missed the measured gap, mostly an edge of absorption, by 0.4 eV on average, and was usually too wide."}, "notes": ["Coordinates of k are in the reciprocal axes of the conventional cell."], "values": {"band_gap_eV": 3.63, "gap_type": "indirect, but nearly direct", "valence_top_at": "zone-boundary point k = (0, 0.5, 0)", "conduction_bottom_at": "Γ", "least_direct_gap_eV": 3.65, "least_direct_gap_at": "Γ", "band_gap_with_spin_orbit_eV": 3.63}, "structure": {"cell": {"a": 7.596, "b": 10.395, "c": 11.296, "alpha": 66.68, "beta": 80.31, "gamma": 79.5}, "sites": [["Ti", "1a", 0, 0, 0], ["Ti", "1a", 0.09, 0.6432, 0.0009], ["Ti", "1a", 0.3568, 0.2222, 0.3761], ["Ti", "1a", 0.4859, 0.3315, 0.7368], ["Ti", "1a", 0.5917, 0.6299, 0.0126], ["Ti", "1a", 0.7965, 0.0729, 0.7466], ["Nb", "1a", 0.044, 0.4879, 0.3581], ["Nb", "1a", 0.299, 0.0716, 0.7389], ["Nb", "1a", 0.3929, 0.6941, 0.7451], ["Nb", "1a", 0.4045, 0.3718, 0.0124], ["Nb", "1a", 0.428, 0.8642, 0.3731], ["Nb", "1a", 0.5015, 0.9967, 0.0039], ["Nb", "1a", 0.5365, 0.4885, 0.3744], ["Nb", "1a", 0.8519, 0.2131, 0.3892], ["Nb", "1a", 0.8874, 0.7116, 0.7405], ["Nb", "1a", 0.9064, 0.3718, 0.014], ["Nb", "1a", 0.933, 0.8576, 0.3578], ["Nb", "1a", 0.9824, 0.3363, 0.7343], ["O", "1a", 0.0076, 0.4155, 0.5598], ["O", "1a", 0.0308, 0.1042, 0.777], ["O", "1a", 0.0489, 0.8209, 0.9901], ["O", "1a", 0.071, 0.5501, 0.1757], ["O", "1a", 0.0921, 0.2677, 0.3766], ["O", "1a", 0.1309, 0.6885, 0.7964], ["O", "1a", 0.1471, 0.4245, 0.995], ["O", "1a", 0.1893, 0.8544, 0.3795], ["O", "1a", 0.2442, 0.2827, 0.7497], ["O", "1a", 0.2579, 0.0193, 0.9535], ["O", "1a", 0.3021, 0.4344, 0.3711], ["O", "1a", 0.3199, 0.157, 0.5655], ["O", "1a", 0.341, 0.8847, 0.7584], ["O", "1a", 0.3581, 0.6022, 0.9715], ["O", "1a", 0.3821, 0.2906, 0.1874], ["O", "1a", 0.4019, 0.0411, 0.3894], ["O", "1a", 0.4171, 0.7538, 0.572], ["O", "1a", 0.4329, 0.4846, 0.7899], ["O", "1a", 0.4577, 0.2204, 0.9568], ["O", "1a", 0.4683, 0.9523, 0.1782], ["O", "1a", 0.489, 0.6699, 0.3602], ["O", "1a", 0.5089, 0.4105, 0.5646], ["O", "1a", 0.5318, 0.1024, 0.7777], ["O", "1a", 0.5486, 0.8166, 0.9936], ["O", "1a", 0.57, 0.5482, 0.181], ["O", "1a", 0.5917, 0.2667, 0.3781], ["O", "1a", 0.6308, 0.6885, 0.7926], ["O", "1a", 0.6458, 0.4268, 0.9962], ["O", "1a", 0.6932, 0.8424, 0.3799], ["O", "1a", 0.7422, 0.2829, 0.7512], ["O", "1a", 0.7587, 0.0199, 0.9517], ["O", "1a", 0.8007, 0.4383, 0.3711], ["O", "1a", 0.8214, 0.1572, 0.5728], ["O", "1a", 0.8392, 0.8919, 0.7567], ["O", "1a", 0.8579, 0.6032, 0.9727], ["O", "1a", 0.883, 0.2901, 0.188], ["O", "1a", 0.8921, 0.035, 0.3902], ["O", "1a", 0.919, 0.758, 0.5703], ["O", "1a", 0.9322, 0.4894, 0.7892], ["O", "1a", 0.9565, 0.2219, 0.9565], ["O", "1a", 0.965, 0.9528, 0.1721], ["O", "1a", 1.0054, 0.6673, 0.3586]], "relaxed_in": "r²SCAN", "starting_structure": "a calculated one from the Materials Project"}, "ground_state": {"method": "r²SCAN", "program": "dft", "energy_above_hull_meV_per_atom": 5, "band_gap_eV": 2.6, "magnetic_order": "none"}, "notes_on_the_results": {"notes": ["Spin–orbit coupling doesn't change the gap in r²SCAN on this structure, and so is taken not to change HSE06's."]}, "run_times": {"this_property": ["HSE06 single point with band energies (60 atoms, 12 k-points, bands at 6 k-points): 3.0 min on 32 vCPUs (AMD EPYC).", "r²SCAN+SOC single point with band energies (60 atoms, 12 k-points, with a search for the band edges over many further k-points): 19 min on 16 vCPUs (Intel Xeon).", "Together these used 6.6 vCPU-hours.", "Of these, the runs added for a study of the band edges with spin–orbit coupling (methods run: r²SCAN+SOC) used 4.9 vCPU-hours.", "A calculation may also rest on runs that weren't added for it."]}}